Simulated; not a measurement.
{"formula": "Sr2PtAu3Al4", "space_group": "P-4m2", "property": "Bader charges", "method": {"name": "r²SCAN, with Bader's analysis of the density", "program": "our DFT code", "known_error": "In our tests on over 100 crystals, our DFT code's and VASP's mean charges of an element differed by 0.01 e in the median, and by about 0.3 e at most, in perchlorates, where our DFT code's match a calculation with all the electrons."}, "notes": ["Sites are numbered by element in the order of the structure's list, and are given only where an element's atoms differ by 0.05 e or more.", "A Bader charge is not an oxidation state: in a salt it's usually smaller, and in an alloy it also counts how the atoms share the space.", "Our own script averages the atoms' charges, and gives any maximum of the density on a bond between two like atoms of a non-metal or metalloid to those atoms.", "Electrons between the atoms, as in an electride, count as an atom's unless the density has a maximum there.", "The values leave out spin–orbit coupling."], "structure": {"cell": {"a": 4.474, "c": 10.429}, "sites": [["Sr", "2g", 0, 0.5, 0.2454], ["Pt", "1a", 0, 0, 0], ["Au", "1b", 0.5, 0.5, 0], ["Au", "2g", 0, 0.5, 0.6321], ["Al", "1c", 0.5, 0.5, 0.5], ["Al", "1d", 0, 0, 0.5], ["Al", "2g", 0, 0.5, 0.8826]], "relaxed_in": "r²SCAN", "starting_structure": "a calculated one from the Alexandria database"}, "values": {"mean_charges_e": {"Sr": 1.42, "Pt": -2.05, "Au": -2.4, "Al": 1.61}, "charges_of_unlike_sites_e": {"Au1": -1.74, "Au2": -2.74, "Al1": 1.5, "Al2": 1.5, "Al3": 1.71}, "mean_basin_volumes_Å3": {"Sr": 18.4, "Pt": 30.2, "Au": 34.5, "Al": 9.6}}, "ground_state": {"method": "r²SCAN", "program": "our DFT code", "energy_above_hull_meV_per_atom": 38, "magnetic_order": "none"}, "run_times": {"this_property": ["Our DFT code, r²SCAN single point with Bader charges (10 atoms, 432 k-points): 37 s on 4 vCPUs (AMD EPYC)."]}}